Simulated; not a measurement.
{"step": "Mo(N(CH3)2)4(NH2)* → Mo(N(CH3)2)3(NH2)* + N(CH3)2*", "face": "β-Mo₂N(001)", "about": "Part of a network of reactions for the thermal atomic layer deposition of Mo2N on itself. The slab was cut from the crystal at rev-vdW-DF2's lattice (a = 4.244, c = 7.987 Å), and is 10.3 Å thick, with its lowest 67% of atoms held and Mo and N outermost. In rev-vdW-DF2 it had the lowest surface energy of 12 endings with the film's own formula, of 8 low-index faces that aren't polar, each in its smallest cell. In rev-vdW-DF2's tests of this slab with Cl, CO and an adatom, a finer k-mesh than the energies' moved an energy of adsorption by up to 0.03 eV (1.3%), a wider cell (where the site was the same) by 0.01 eV (0.4%), and more held layers by 0.01 eV (0.6%), where the percentages are of those energies' mean size. In rev-vdW-DF2 3.5% of the bulk crystal's phonon modes are imaginary, down to 125i cm⁻¹, so it may distort, though this slab didn't. By that functional's static energies this ending would take up more N wherever the film is stable, so a lone fragment here binds to a face that would probably be partly covered. Vibrations are taken on a rigid slab, so by the reduced mass the stretch of a bond to one of its N, other than H's, can be a quarter or more too low. The film is taken to be this form of the crystal, though it may grow in another, or be amorphous.", "method": "Plane-wave PAW DFT in our DFT code. rev-vdW-DF2 made the structures and vibrations, from starts that learned potentials proposed, and r²SCAN+rVV10, optB88-vdW and RPBE are single points on those structures. optB88-vdW is close kin to rev-vdW-DF2, so their agreement shows little, and RPBE has no dispersion, so it binds large fragments too weakly. A star marks what is adsorbed. Each fragment is alone in its cell on a clean face, where a film that grows is crowded and rough. Energies are electronic, with no zero-point energy unless they say so. The slab is Mo108N54, with its lowest 108 atoms held, in a cell of 1.62 nm² by 30 Å, with a dipole correction. Its k-mesh is 2×2 shifted for structures and 2×2 shifted for energies, which are extrapolated from a Gaussian smearing of 0.2 eV. Each energy had a search for lower electronic states. rev-vdW-DF2's also tested for a magnet, and the other methods have spin only where it found one. Wavenumbers are with the slab held still, so by the reduced mass the stretch of a bond to one of its atoms is too low, by up to about half where that atom is much the lighter. Reactants and products are each at their lowest found, and apart, from runs that aren't among those timed here. Atoms count as bonded within 1.22 times the sum of their covalent radii plus 0.1 Å, and hollows of different stacking aren't told apart.", "search": "The learned potential PET-MAD began 18 scans and 40 guesses with the bonds half made, and refined the lowest, which it also tried at 24 other places. Another learned potential climbed from 32 copies of the lowest tops. DFT tried 2 of the lowest paths, and a lower one may exist. Moves between sites and conformers are taken to be faster than the step. One calculator jumped between all these structures, which is the likely cause of any warning on its trajectory's energy.", "known_errors": ["Against 15 barriers of small molecules on Ru, Rh, Ir and NiAl, derived from measurements (three are those of functionals that match molecular beams, one of them RPBE), the mean absolute error was 0.41 eV (46% of the mean size) in rev-vdW-DF2, 0.50 (55%) in r²SCAN+rVV10, 0.35 (39%) in optB88-vdW and 0.16 (18%) in RPBE. On average rev-vdW-DF2 put the 7 from the gas 0.56 eV (77%) too low, the 5 splittings on the surface 0.29 eV (31%) too low and the 3 recombinations 0.28 eV (22%) too high. In rev-vdW-DF2, 29 differences between them of over 0.2 eV (0.87 on average) were 58% off, and 86% had the right sign. So rev-vdW-DF2 missed our pass mark (0.2 eV and 25%, with differences under 50% off and 85% right in sign). RPBE met it. Trends between faces are barely tested. No measured case had a halogen, a precursor or a large ligand, or was on Mo or a silicide.", "In all 26 whole reactions that were checked against tabulated enthalpies (of metal halides, carbonyls and RuO₄), all four methods put the way from the gaseous precursor to the film too far uphill, by a mean 1.6 to 1.9 eV a molecule (47% to 57% of the mean size). Their spread doesn't show this error, and how it's shared among the steps is unknown.", "A random 162 steps were searched again on PET-MAD alone, about three times as hard and from another seed. In rev-vdW-DF2 its top was over 0.1 eV lower (about 14% of a typical barrier) in 24, and that much higher in 11. Only 10 of the lower ones were converged saddles that lead to the products, and those were at most 0.5 eV lower.", "As a test of the program alone, VASP made r²SCAN+rVV10 single points on the same structures for 1099 steps of smaller fragments without spin. Its barriers differed from our DFT code's by a mean 0.004 eV (0.6% of their mean size), and by at most 0.03."], "outcome": "The top is a saddle that was converged on DFT's forces, with a negative curvature along its mode. DFT relaxations from its two sides gave the structures before and after it. Those could stop at 0.05 eV/Å, so either may be a shelf and no true minimum.", "top_above_the_reactants_eV": {"rev-vdW-DF2": 0.16, "r²SCAN+rVV10": 0.24, "optB88-vdW": 0.13, "RPBE": 0.02, "range": "0.22 eV, 160% of their mean size (0.11 eV without RPBE)"}, "reaction_energy_eV": {"rev-vdW-DF2": -1.02, "r²SCAN+rVV10": -0.59, "optB88-vdW": -1.02, "RPBE": -1.24, "range": "0.65 eV, 67% of their mean size (0.43 eV without RPBE)", "signs": "agree"}, "rates": {"about": "By transition-state theory, at kT/h over the highest in free energy of the top and the two sides, with no tunnelling, diffusion or count of equivalent paths. Where two fragments meet, a constant is per site, and is to be multiplied by both coverages. The adsorbate's atoms vibrate harmonically on a rigid slab, with imaginary modes and those under 50 cm⁻¹ raised to that, which understates the entropy of what is loosely bound.", "°C": [200, 300, 400], "forward": {"rev-vdW-DF2_zero_point_change_to_the_top_eV": -0.01, "rev-vdW-DF2_prefactor_over_the_top_at_300_°C_per_s": "3.8e+12", "log10_rate_constant_per_s": {"rev-vdW-DF2": [11.0, 11.3, 11.5], "r²SCAN+rVV10": [10.1, 10.6, 10.9], "optB88-vdW": [11.3, 11.5, 11.7], "RPBE": [12.5, 12.5, 12.5], "range": [2.4, 1.9, 1.6], "range_without_RPBE": [1.2, 0.9, 0.8]}}, "backward": {"rev-vdW-DF2_zero_point_change_to_the_top_eV": 0.01, "rev-vdW-DF2_prefactor_over_the_top_at_300_°C_per_s": "5.5e+11", "log10_rate_constant_per_s": {"rev-vdW-DF2": [-1.0, 1.2, 2.7], "r²SCAN+rVV10": [2.8, 4.3, 5.4], "optB88-vdW": [-0.7, 1.4, 2.9], "RPBE": [-1.8, 0.5, 2.2], "range": [4.6, 3.8, 3.2], "range_without_RPBE": [3.8, 3.1, 2.7]}}}, "in_rev-vdW-DF2": {"apart": {"Mo(N(CH3)2)4(NH2)*": "Mo to 4 Mo; N to 1 Mo (×4)", "Mo(N(CH3)2)3(NH2)*": "Mo to 4 Mo; N to 1 Mo (×3)", "N(CH3)2*": "N to 2 Mo"}, "along_the_path": {"before": {"eV_against_the_top_on_the_structures_mesh": -0.15, "parting_Mo1–N24_Å": 2.54, "bonded": "Mo to 4 Mo; N to 1 Mo (×4)"}, "top": {"eV_against_the_top_on_the_structures_mesh": 0.0, "parting_Mo1–N24_Å": 3.46, "bonded": "Mo to 4 Mo; N to 1 Mo (×4); H to 1 Mo"}, "after": {"eV_against_the_top_on_the_structures_mesh": -0.32, "parting_Mo1–N24_Å": 3.91, "bonded": "Mo to 4 Mo; N to 1 Mo (×3); N to 2 Mo"}}, "at_the_top": {"bonds_to_the_slab_Å": {"Mo1–Mo(s)": [2.83, 2.87, 2.92, 3.13], "N6–Mo(s)": [2.17], "N15–Mo(s)": [2.21], "H23–Mo(s)": [2.13], "N24–Mo(s)": [2.12], "N38–Mo(s)": [2.12]}, "own_bonds_Å": {"Mo1–N6": 2.3, "C2–N6": 1.47, "N6–C7": 1.47, "Mo1–N15": 2.12, "C11–N15": 1.47, "N15–C16": 1.47, "C20–N24": 1.45, "N24–C25": 1.46, "Mo1–N33": 2.05, "C29–N33": 1.46, "N33–C34": 1.46, "Mo1–N38": 2.13}, "bader_charge_e": -1.11, "bader_charges_e": {"Mo1": 1.32, "C2": 0.32, "N6": -1.08, "C7": 0.3, "C11": 0.29, "N15": -1.05, "C16": 0.3, "C20": 0.31, "N24": -1.06, "C25": 0.3, "C29": 0.33, "N33": -1.03, "C34": 0.34, "N38": -1.15}, "work_function_eV": {"clean": 4.16, "with_it": 3.27}, "d_band_centre_of_the_bonded_atoms_when_clean_eV": -0.32, "moment_of_the_cell_μB": 0.7, "largest_move_of_a_slab_atom_Å": 0.22, "wavenumbers_cm-1": "97i 62 71 91 108 117 122 136 139 150 167 174 192 196 205 211 226 237 251 255 263 269 275 283 288 302 309 332 337 346 358 380 383 436 445 467 488 508 520 533 540 550 623 713 752 891 897 901 931 984 988 998 1014 1049 1049 1053 1055 1074 1081 1086 1093 1103 1105 1106 1114 1169 1171 1177 1197 1335 1350 1360 1371 1374 1380 1388 1389 1400 1402 1409 1416 1422 1424 1428 1434 1435 1437 1440 1446 1447 1453 1462 1495 1526 2671 2737 2786 2799 2821 2838 2840 2844 2847 2851 2872 2876 2885 2885 2890 2908 2920 2931 3000 3060 3072 3085 3107 3129 3343 3411", "structure_Å": "Mo1 0.00 0.00 1.89; C2 1.47 2.59 2.65; H3 1.94 3.50 2.20; H4 2.16 1.75 2.53; H5 1.34 2.80 3.72; N6 0.19 2.29 2.00; C7 -0.69 3.41 2.38; H8 -0.94 3.42 3.46; H9 -0.19 4.37 2.15; H10 -1.66 3.40 1.85; C11 -2.85 0.93 2.59; H12 -2.53 1.89 2.20; H13 -2.72 0.91 3.68; H14 -3.94 0.81 2.37; N15 -2.11 -0.18 1.95; C16 -2.68 -1.39 2.56; H17 -3.78 -1.43 2.35; H18 -2.57 -1.36 3.66; H19 -2.25 -2.31 2.17; C20 4.31 0.74 2.22; H21 5.38 0.50 2.09; H22 4.14 0.91 3.31; H23 4.11 1.77 1.81; N24 3.44 -0.30 1.70; C25 3.48 -1.39 2.67; H26 2.99 -1.10 3.62; H27 4.52 -1.67 2.92; H28 2.99 -2.30 2.28; C29 -0.15 0.95 4.85; H30 -0.99 0.59 5.48; H31 0.67 1.22 5.54; H32 -0.49 1.84 4.33; N33 0.27 -0.10 3.92; C34 0.50 -1.29 4.74; H35 -0.45 -1.69 5.15; H36 1.13 -1.04 5.61; H37 0.99 -2.10 4.19; N38 0.24 -2.12 1.95; H39 1.14 -2.47 2.26; H40 -0.47 -2.69 2.42; Mo(s) -1.93 -0.08 -0.24; Mo(s) 2.39 -0.09 -0.13; Mo(s) 0.20 -2.06 -0.17; Mo(s) 0.25 1.95 -0.14; Mo(s) 4.51 2.08 -0.27"}}, "notes": ["Whatever has over nine atoms other than H is in a wider cell than the rest. Each energy is taken against its own cell's clean slab."], "doubts": ["Some of these results are doubtful; see the notes after them."], "notes_on_the_results": {"doubts": ["Mo(N(CH3)2)4(NH2)* has a moment in r²SCAN+rVV10 that differs from rev-vdW-DF2's by over 2 μB, so that energy may include the slab's own magnetism.", "The top has a moment in r²SCAN+rVV10 that differs from rev-vdW-DF2's by over 2 μB, so that energy may include the slab's own magnetism."]}, "run_times": ["a search for a fragment's poses with the learned potential PET-MAD (202 atoms): 3,768 s on 16 vCPUs (AMD EPYC).", "a search for a step's saddles with the learned potential PET-MAD (202 atoms): 3,890 s on 16 vCPUs (AMD EPYC).", "a run of our DFT code that needed more memory, 3 runs (202 atoms): 767 to 3,463 s each on 16 vCPUs (AMD EPYC, Intel Xeon).", "rev-vdW-DF2 search for a saddle and its ends in our DFT code, with the learned potential PET-MAD choosing the steps, 3 runs (202 atoms): 1,923 to 3,011 s each on 32 vCPUs (AMD EPYC, Intel Xeon).", "rev-vdW-DF2 relaxation of a slab in our DFT code (162 atoms): 446 s on 16 vCPUs (Intel Xeon).", "rev-vdW-DF2 single point on a slab in our DFT code, with a search for lower electronic states, 3 runs (162 to 202 atoms): 199 to 1,130 s each on 16 vCPUs (AMD EPYC, Intel Xeon).", "r²SCAN+rVV10 single point on a slab in our DFT code, with a search for lower electronic states, 2 runs (162 to 202 atoms): 519 to 1,450 s each on 16 vCPUs (AMD EPYC, Intel Xeon).", "optB88-vdW single point on a slab in our DFT code, with a search for lower electronic states, 2 runs (162 to 202 atoms): 121 to 731 s each on 16 vCPUs (AMD EPYC).", "RPBE single point on a slab in our DFT code, with a search for lower electronic states, 2 runs (162 to 202 atoms): 101 to 615 s each on 16 vCPUs (Intel Xeon).", "searches for saddles and their ends with a learned potential, and not DFT (202 atoms): 35 s on one shared H100.", "rev-vdW-DF2 force constants of an adsorbate by finite differences in our DFT code, 7 runs (202 atoms): 3,362 to 9,535 s each on 16 vCPUs (AMD EPYC, Intel Xeon)."]}